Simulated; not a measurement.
{"formula": "GaPSe2S2", "space_group": "P1", "property": "Pockels effect", "method": {"name": "r²SCAN perturbation theory for χ⁽²⁾, the Raman tensors and the Born charges, and r²SCAN+rVV10 finite displacements for the vibrations at Γ, in a clamped cell at 0 K and at low optical frequency", "program": "The DFT code, with our own scripts for combining those by Veithen, Gonze and Ghosez's formula", "known_error": "In our tests on ten bulk crystals with gaps over 1.5 eV in r²SCAN, a main entry was typically 16% from the measured one and 0.6 to 1.3 times it, but three or four times off against films of AlN and GaN, and other entries were rougher."}, "notes": ["r is in Voigt's notation, with x along a, y along b and z normal to both. Symmetry gives the entries that aren't listed, and all change sign in the inverted crystal.", "Each largest value is over all polarisations of the light and directions of the field. The field's sense, which isn't given, is the one that makes r positive, and its parts' signs follow that.", "A field E changes the refractive index n by −n³rE/2.", "The electrons' and the ions' parts are given for the six largest entries only.", "The remaining notes are on the crystal's structure and ground state.", "The gap in r²SCAN+rVV10 is typically 20 to 30% too narrow, by our tests."], "values": {"largest_r_pm_per_V": 8.87, "largest_n3r_pm_per_V": 138, "largest_n3r_over_the_permittivity_along_the_field_pm_per_V": 15.7, "of_the_largest_r": {"light_polarised": "at θ = 53° from z and φ = 153° from x", "field": "at θ = 58° from z and φ = 146° from x", "electrons_part_pm_per_V": 6.59, "ions_part_pm_per_V": 2.28, "clamped_permittivity_along_the_field": 8.86, "vibrations_that_give_most": [{"frequency_cm-1": 76, "part_pm_per_V": 2.33, "kinetic_energy": "77% on Se and 14% on S"}, {"frequency_cm-1": 135, "part_pm_per_V": -0.68, "kinetic_energy": "45% on S, 26% on Se and 26% on Ga"}, {"frequency_cm-1": 212, "part_pm_per_V": 0.61, "kinetic_energy": "56% on Se, 24% on S and 19% on Ga"}]}, "r_pm_per_V": {"r41": -4.83, "r52": -4.76, "r63": -4.09, "r51": 2.58, "r13": 2.41, "r11": -2.41, "r23": -1.8, "r42": -1.62, "r53": -1.49, "r31": -1.25, "r12": 0.93, "r61": 0.77, "r32": 0.74, "r21": 0.56, "r43": 0.39, "r33": 0.32, "r22": -0.2, "r62": -0.14}, "electrons_parts_pm_per_V": {"r41": -3.38, "r52": -3.4, "r63": -3.54, "r51": 2.06, "r13": 2.15, "r11": -1.69}, "ions_parts_pm_per_V": {"r41": -1.44, "r52": -1.36, "r63": -0.56, "r51": 0.51, "r13": 0.26, "r11": -0.72}, "refractive_indices_for_light_polarised": {"at θ = 65° from z and φ = −91° from x": 2.406, "at θ = 76° from z and φ = 6° from x": 2.435, "at θ = 29° from z and φ = 123° from x": 2.515}}, "structure": {"cell": {"a": 5.628, "b": 5.631, "c": 5.941, "alpha": 117, "beta": 117.19, "gamma": 90.33}, "sites": [["Ga", "1a", 0, 0, 0], ["P", "1a", 0.2349, 0.7563, 0.4998], ["Se", "1a", 0.3641, 0.4119, 0.2489], ["Se", "1a", 0.5903, 0.123, 0.7521], ["S", "1a", 0.1395, 0.6455, 0.7394], ["S", "1a", 0.897, 0.8554, 0.2585]], "relaxed_in": "r²SCAN+rVV10", "starting_structure": "a calculated one from the Open Quantum Materials Database"}, "ground_state": {"method": "r²SCAN+rVV10", "program": "dft", "energy_above_hull_meV_per_atom": 2, "magnetic_order": "none"}, "notes_on_the_results": {"notes": ["The electrons' response keeps r²SCAN's own gap, which is about 2.1 eV on its k-mesh, though a mesh can miss the band edges. The cell is clamped, as above its acoustic resonances, so the part that a piezoelectric strain adds is left out.", "The product n³r is largest for about the same light and field as r.", "The ratio of n³r to the clamped permittivity along the field is largest for about the same light and field as r."]}, "run_times": {"this_property": ["r²SCAN DFPT Raman tensors and χ⁽²⁾ with their ground state (6 atoms, 4×4×4 k-mesh, further k-points of its own for the field's response): 2.4 min on 16 vCPUs (Intel Xeon).", "r²SCAN+rVV10 finite-difference Γ-point phonons with their ground state (6 atoms, 120 k-points): 2.1 min on 16 vCPUs (Intel Xeon).", "r²SCAN DFPT permittivity and Born charges with their ground state (6 atoms, 120 k-points, further k-points of its own for the field's response): 19 s on 16 vCPUs (Intel Xeon).", "Together these used 77 vCPU-minutes."]}}